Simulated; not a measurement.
{"formula": "Pd2PtZn3", "space_group": "P4/mmm", "property": "relaxed structure and formation energy", "method": {"name": "r²SCAN", "program": "our DFT code", "known_error": "On alloys and other crystals with few anions or none in our tests, it missed measured formation enthalpies by 0.05 eV per atom and volumes by 1.5% on average. Its competing phases and elements may have used any of our builds. Put on one zero, their energies agreed within 0.13 meV per atom in nine of ten, but about one magnetic run in fifty ended in another state."}, "notes": ["A learned potential took the relaxation's first steps, and DFT finished it. No distortion of lower symmetry was looked for, except any that an order of spins or orbitals brings, so the crystal may be unstable against one.", "The values with spin–orbit coupling rest on a further run, with no atom moved. All the others leave it out. In our tests on six compounds, our DFT code and VASP differed by 0.01 eV per atom on average in the coupling's effect on the formation energy.", "The hull is built from a list of measured and predicted phases of these elements, in the same method. Most of those were relaxed by a learned potential and then loosely by DFT, which in a few left the potential's cell as it was.", "In our tests the cohesive energies of 22 transition metals missed by 0.4 eV per atom on average, and a compound carries its elements' errors in proportion.", "The states at the Fermi level are averaged over about 0.1 eV.", "A label such as Zn1 counts that element's sites, in the structure's order.", "The formation energy is relative to fcc Pd (ferromagnetic in r²SCAN, unlike the real metal; the moments lower that metal by about 10 meV per Pd atom), fcc Pt and hcp Zn.", "Our list of phases has no other structure of this formula, so none was compared."], "structure": {"cell": {"a": 2.877, "c": 10.149}, "sites": [["Pd", "2g", 0, 0, 0.3354], ["Pt", "1a", 0, 0, 0], ["Zn", "1d", 0.5, 0.5, 0.5], ["Zn", "2h", 0.5, 0.5, 0.1681]], "relaxed_in": "r²SCAN", "before_relaxation": {"source": "a calculated one from the Alexandria database", "space_group": "P4/mmm", "cell": {"a": 2.891, "c": 10.397}, "sites": [["Pd", "2g", 0, 0, 0.3351], ["Pt", "1a", 0, 0, 0], ["Zn", "1d", 0.5, 0.5, 0.5], ["Zn", "2h", 0.5, 0.5, 0.1683]]}}, "values": {"formation_energy_eV_per_atom": -0.61, "energy_above_hull_meV_per_atom": 6, "cohesive_energy_eV_per_atom": 3.66, "band_gap_eV": 0.0, "states_at_fermi_level_per_eV_per_atom": 0.19, "unenhanced_sommerfeld_coefficient_mJ_per_K2_per_mol_of_atoms": 0.44, "density_g_per_cm3": 11.94, "volume_Å3_per_atom": 14.0, "magnetic_order": "none", "formation_energy_with_spin_orbit_eV_per_atom": -0.596, "band_gap_with_spin_orbit_eV": 0.0, "states_at_fermi_level_with_spin_orbit_per_eV_per_atom": 0.19, "dimensions_of_bonding": 3, "is_polar": false, "nearest_neighbours_Å": {"Pd–Zn": 2.63, "Pt–Zn": 2.66}, "neighbours": {"Pd": "8 Zn (4 at 2.63 and 4 at 2.65 Å) and 4 Pd at 2.88 Å [cuboctahedron]", "Pt": "8 Zn at 2.66 Å and 4 Pt at 2.88 Å [cuboctahedron]", "Zn1": "8 Pd at 2.63 Å and 4 Zn at 2.88 Å [cuboctahedron]", "Zn2": "4 Pd at 2.65 Å, 4 Pt at 2.66 Å and 4 Zn at 2.88 Å [cuboctahedron]"}, "shortest_distances_of_other_pairs_Å": {"Pd–Pt": 3.4}, "lowest_mixture_of_other_formulas": [{"formula": "PdPtZn2", "space_group": "I4/mmm", "share_of_atoms": 0.667, "formation_energy_eV_per_atom": -0.626, "structure_is_from": "our own calculations"}, {"formula": "PdZn", "space_group": "P4/mmm", "share_of_atoms": 0.333, "formation_energy_eV_per_atom": -0.596, "structure_is_from": "the Materials Project"}], "energy_above_that_mixture_meV_per_atom": 6}, "notes_on_the_results": {"notes": ["The relaxed crystal is itself among the listed phases, one from Alexandria.", "No lower state came from starting with parallel spins."]}, "run_times": {"relaxation_and_ground_state": ["The learned potential PET-MAD, first guess at the structure, which DFT may not use (6 atoms): 10 s on 4 vCPUs (AMD EPYC).", "Our DFT code, r²SCAN single point, 2 runs (6 atoms): 8 s (128 k-points, spin-polarised) and 10 s (1,014 k-points) on 4 vCPUs (AMD EPYC).", "Our DFT code, r²SCAN relaxation (6 atoms, 486 k-points, 7 steps): 16 s on 4 vCPUs (AMD EPYC).", "Our DFT code, r²SCAN single point, 3 runs (6 atoms, 392 k-points, light settings): from 7 s to 10 s (spin-polarised) on 4 vCPUs (AMD EPYC), summing to 26 s.", "Our DFT code, r²SCAN single point with band energies (6 atoms, 512 k-points, bands at 256 k-points): 18 s on 4 vCPUs (AMD EPYC).", "Our DFT code, r²SCAN single point with density of states (6 atoms, 200 k-points, 1,600-point k-mesh for the density of states): 15 s on 4 vCPUs (AMD EPYC).", "Our DFT code, r²SCAN+SOC single point with density of states (6 atoms, 200 k-points, 1,600-point k-mesh for the density of states): 13 s on 16 vCPUs (AMD EPYC).", "Together these used 10 vCPU-minutes."]}}